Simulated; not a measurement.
{"kind": "the pinning of a ferroelectric domain wall by a point defect", "material": "GaN", "phase": "wurtzite (P6₃mc), whose non-polar parent has flat hexagonal layers. That phase is assumed, and needn't be the stable one, nor switch in practice", "condition": "on its own relaxed lattice", "wall": "180° wall on (10-10), the zigzag inversion boundary IDB*", "defect": "Mg in place of Ga paired with Hf in place of Ga, neutral", "site": "at (0.333, 0.667, 0) and (−0.667, −0.333, 0) of the non-polar parent's cell", "method": "Plane-wave PAW DFT at 0 K, with no applied field and no zero-point energy, in our DFT code, whose builds are named with the runs below. The main method is r²SCAN+rVV10, on whose forces the structures were relaxed. The periodic cell has 216 sites and two walls, and is 25 Å long. Its vectors are held at the clean cell's, midway through a step. The defect repeats every 9.5 Å along the wall, one to 99 Å², and every energy is for that area. One wall was put at 4 places, 2.8 Å apart. At each, the defect began on its own site, wherever the switching had carried that, and its diffusion wasn't searched. Deep in a domain the defect lies 7.8 Å or more from either wall. Each time DFT relaxed it, the learned potential PET-MAD then relaxed 11 shaken copies, and DFT tried the lowest other forms that it found, and those from the wall's other places, if any. A wall's stated distance leaves out any slide or lean of under a fifth of a step. At its lowest place, the host's moves and any empty site count from a clean cell whose wall lies only about there, which can shift them by 0.1 Å or more. A climbing elastic band joins each place to the next. It began on the clean wall's path, and on another too where PET-MAD found a lower one from other orders of the moving rows. The wall was held flat, so that all the rows of atoms in one plane reverse together, and PET-MAD proposed the band's steps. A wall that moves row by row meets lower barriers. The values in r²SCAN, PBEsol, LDA and HSE06 are single points on the main method's structures, stretched to each one's own lattice, which tend to agree better than separate relaxations would. Our DFT code's energies are on a shifted 2×2×1 k-mesh, at a cutoff of 540 eV (510 in HSE06). Its search for lower electronic states was on for each of those points, which were closed shells, without spin.", "numerical_checks": "For 55 cases in AlN, GaN and ZnO, a cell of 1.5 or 2 times the area, with longer columns, changed 54 bindings by 0.012 eV on average (7% of their mean size, and 0.15 eV at most, though some under 0.04 eV rose by half or more), and one by 0.22 eV, or 46% (GaN's N vacancy with a charge of +3, which took another form in the wider cell). But the barrier through the defect, less the clean wall's, fell in 46 of the 47 that have one, on average by about 100% of its mean size, and in nine enough to change its sign. For three defects in PbTiO₃, at 2.25 times the area, those two changes were 27% and 87%. For six at HfO₂'s Pbca wall, at twice the area, they were 7% and 104%, and for a charged vacancy the second changed sign. At another of HfO₂'s (010) walls three bindings fell by 8 to 38%, most for a charged vacancy that had held the wall partway through a step. So barriers, and such bindings, hold only for the cell that is named. Other walls of fluorites, and the niobates, hadn't been compared so. In 16 cases VASP's bindings on the same structures differed by 4% on average. Three times as many shaken copies changed none of 15 defects in AlN, HfO₂ and PbTiO₃ by over 1 meV, but shakes can miss a lower form altogether. Only fluorites can have had such starts, and the method says if they did. ", "series": ["The 180° wall on (10-10), the zigzag inversion boundary IDB*, in GaN, on its own relaxed lattice, with a defect at (0.333, 0.667, 0) and (−0.667, −0.333, 0) of the non-polar parent's cell, in a supercell of 216 sites, changing the defect"], "lab_check": "No measured barrier or binding energy was found, nor any directly measured wall energy, so those are unchecked. The main method met five of six marks on walls' structure and gap, which were set beforehand. At GaN's (10-10) wall one domain's Ga layers lie 7.5 pm along c from the other's N layers, against a measured 8 ± 1 (7% less), and the wall expands by 4.7 pm, against 0 ± 4, which is the miss (1.7% of the planes' spacing; Labat et al., doi:10.1021/acsnano.5b03857). That plane is lower than (11-20), as is seen. The gap there is unchanged within 0.4%, where luminescence suggests a fall of 0.55% (arXiv:1607.04036). That met its mark only barely, so small changes of a gap shouldn't be trusted. In GaN with 31% Sc, the steps between facing columns are 2% larger for the metals, and 15% smaller for N, than those imaged in a film that its authors modelled at that share (arXiv:2312.08645).", "frame": "The wall lies in the xy plane, with the domain A above it and B below, and a step moves it upwards, so that B grows. From the non-polar parent, A's cations are shifted against its anions towards +x, and B's towards −x, and at a 90° wall both towards +z as well. A row is a line of atoms along x.", "meanings": "The binding energy is how far the lowest of the wall's places lies below the defect deep in the domain that it prefers. It's about zero or negative for a defect that repels the wall. The highest climb is the largest rise from any place to a later one as the wall passes, where steps beyond those calculated are taken to have the clean barrier.", "binding_energy_eV": {"r²SCAN+rVV10": 0.16, "r²SCAN": 0.153, "PBEsol": 0.151, "LDA": 0.164, "HSE06": 0.149}, "energy_deep_in_B_less_that_deep_in_A_eV": {"r²SCAN+rVV10": 0.0, "r²SCAN": 0.0, "PBEsol": 0.0, "LDA": 0.0, "HSE06": 0.0}, "clean_wall's_barrier_eV": {"r²SCAN+rVV10": 3.439, "r²SCAN": 3.418, "PBEsol": 3.305, "LDA": 3.459, "HSE06": 3.425}, "highest_climb_to_pass_the_defect_upwards_and_downwards_eV": {"r²SCAN+rVV10": [3.684, 3.599], "r²SCAN": [3.668, 3.571], "PBEsol": [3.542, 3.456], "LDA": [3.69, 3.622], "HSE06": [3.677, 3.574]}, "agreement": "The methods agree on the sign of the defect's binding energy to the wall, and span 9% of the largest value. The methods agree on the sign of the highest climb to pass the defect, in the harder direction, less the clean wall's barrier, and span 8% of the largest value.", "as_the_wall_passes": {"states": ["defect deep in A", "wall 5.0 Å below the pair's middle", "top of band 1", "wall 2.3 Å below the pair's middle", "top of band 2", "wall 0.5 Å above the pair's middle", "top of band 3", "wall 3.2 Å above the pair's middle", "defect deep in B"], "energies_eV": {"r²SCAN+rVV10": [0.0, 0.008, 3.391, -0.052, 3.134, -0.16, 3.524, 0.078, 0.0], "r²SCAN": [0.0, 0.008, 3.37, -0.045, 3.123, -0.153, 3.514, 0.079, 0.0], "PBEsol": [0.0, 0.007, 3.258, -0.054, 2.98, -0.151, 3.391, 0.078, 0.0], "LDA": [0.0, 0.007, 3.414, -0.067, 3.116, -0.164, 3.526, 0.082, 0.0], "HSE06": [0.0, 0.009, 3.376, -0.051, 3.125, -0.149, 3.528, 0.082, 0.0]}}, "in_r²SCAN+rVV10": {"clean_wall_energy_mJ_per_m2": 343, "single_domain": {"lattice_Å": {"a": 3.177, "c": 5.174}, "change_of_polarisation_as_the_wall_passes_by_Berry_phases_µC_per_cm2": 268.4}, "deep_in_A": {"Mg in place of Ga": {"distances_to_the_nearest_counter_ions_Å": [2.0, 2.02, 2.04, 2.06, 3.21], "Bader_charge": 1.69}, "Hf in place of Ga": {"distances_to_the_nearest_counter_ions_Å": [1.99, 2.04, 2.05, 2.05, 3.16], "Bader_charge": 2.33}, "from_the_first_part_to_the_second_Å": [-0.02, 1.62, -2.82], "furthest_move_of_a_host_atom": "N, by 0.13 Å"}, "deep_in_B": {"Mg in place of Ga": {"distances_to_the_nearest_counter_ions_Å": [2.0, 2.02, 2.04, 2.06, 3.21], "Bader_charge": 1.69}, "Hf in place of Ga": {"distances_to_the_nearest_counter_ions_Å": [1.99, 2.04, 2.05, 2.05, 3.16], "Bader_charge": 2.33}, "from_the_first_part_to_the_second_Å": [0.02, 1.62, -2.82], "furthest_move_of_a_host_atom": "N, by 0.12 Å"}, "at_the_lowest_of_the_wall's_places": {"Mg in place of Ga": {"distances_to_the_nearest_counter_ions_Å": [1.99, 2.0, 2.05, 2.08, 3.2], "Bader_charge": 1.7}, "Hf in place of Ga": {"distances_to_the_nearest_counter_ions_Å": [1.97, 2.02, 2.05, 2.05, 3.16], "Bader_charge": 2.33}, "from_the_first_part_to_the_second_Å": [-0.67, 1.62, -2.89], "furthest_move_of_a_host_atom": "N, by 0.13 Å"}}, "from_the_last_filled_level_to_the_first_empty_one_on_the_k-mesh_deep_in_A_deep_in_B_and_at_the_lowest_place_eV": {"r²SCAN+rVV10": [3.19, 3.19, 3.18], "HSE06": [4.02, 4.02, 4.01], "with_the_walls_and_no_defect": {"r²SCAN+rVV10": 3.28, "HSE06": 4.11}}, "structure_in_r²SCAN+rVV10": {"about": "The atoms within 3.9 Å of the first-named part of the defect at the lowest of the wall's places, in Å from it.", "atoms": ["Mg 0.000 0.000 0.000", "N -0.658 -1.645 0.906", "N -0.651 1.677 0.884", "N -0.035 -0.044 -2.046", "N 2.077 0.017 -0.066", "Ga 1.942 -0.009 -1.953", "Ga 0.011 -1.584 2.690", "Ga -2.558 -1.582 0.846", "Ga 0.009 1.615 2.684", "Ga -2.558 1.617 0.840", "Ga -0.006 -3.150 -0.014", "Ga 2.607 -1.566 0.833", "Ga 2.614 1.591 0.840", "N -3.203 0.017 -0.046", "Ga 0.028 3.214 0.037", "Ga -0.703 -1.605 -2.891", "Hf -0.673 1.619 -2.892", "N -0.621 0.018 3.601", "N 1.967 -1.574 2.680", "N 1.965 1.607 2.681", "N -0.073 -3.155 -1.982", "N 1.980 -3.162 -0.053", "N 2.004 3.198 -0.033", "N -0.042 3.278 -1.929", "Ga -3.307 -0.013 -1.972"]}, "run_times": ["r²SCAN+rVV10 relaxation of the unit cell in our DFT code, with starts or steps proposed by the learned potential PET-MAD, and its Berry phases (4 atoms): 25 s on 8 vCPUs (AMD EPYC).", "r²SCAN+rVV10 relaxations and elastic bands of a clean wall in our DFT code, with starts or steps proposed by the learned potential PET-MAD (36 atoms): 317 s on 8 vCPUs (AMD EPYC).", "r²SCAN+rVV10 single points in our DFT code, with a search for lower electronic states (36 atoms): 57 s on 8 vCPUs (AMD EPYC).", "r²SCAN+rVV10 relaxations and elastic bands of the clean wall in the defect's cell, in our DFT code, with starts or steps proposed by the learned potential PET-MAD (216 atoms): 1,372 s on 32 vCPUs (AMD EPYC).", "r²SCAN+rVV10 relaxations of the defect with the wall at one place, in our DFT code, with starts or steps proposed by the learned potential PET-MAD, 6 runs (216 atoms): 176 to 266 s each on 16 vCPUs (AMD EPYC).", "r²SCAN+rVV10 relaxations in our DFT code, where the defect's forms at the wall's places differed, from each other's: 5 s on 16 vCPUs (AMD EPYC).", "r²SCAN+rVV10 elastic bands of one step of the wall, in our DFT code, with starts or steps proposed by the learned potential PET-MAD, 3 runs (216 atoms): 1,164 to 1,991 s each on 16 vCPUs (AMD EPYC).", "r²SCAN+rVV10 single points in our DFT code, with a search for lower electronic states, 2 runs (216 atoms): 288 to 4,798 s each on 16 vCPUs (AMD EPYC, Intel Xeon).", "r²SCAN relaxation of the unit cell in our DFT code, with starts or steps proposed by the learned potential PET-MAD, and its Berry phases (4 atoms): 25 s on 8 vCPUs (AMD EPYC).", "r²SCAN single points in our DFT code, with a search for lower electronic states, 2 runs (216 atoms): 179 to 3,213 s each on 16 vCPUs (AMD EPYC, Intel Xeon).", "PBEsol relaxation of the unit cell in our DFT code, with starts or steps proposed by the learned potential PET-MAD, and its Berry phases (4 atoms): 22 s on 8 vCPUs (AMD EPYC).", "PBEsol single points in our DFT code, with a search for lower electronic states, 2 runs (216 atoms): 154 to 1,036 s each on 16 vCPUs (AMD EPYC, Intel Xeon).", "LDA relaxation of the unit cell in our DFT code, with starts or steps proposed by the learned potential PET-MAD, and its Berry phases (4 atoms): 28 s on 8 vCPUs (AMD EPYC).", "LDA single points in our DFT code, with a search for lower electronic states, 2 runs (216 atoms): 149 to 1,153 s each on 16 vCPUs (AMD EPYC, Intel Xeon).", "HSE06 relaxation of the unit cell in our DFT code, with starts or steps proposed by the learned potential PET-MAD (4 atoms): 28 s on 8 vCPUs (AMD EPYC).", "HSE06 single points in our DFT code, with a search for lower electronic states (216 atoms): 109 s on one H200.", "HSE06 single points in our DFT code, with a search for lower electronic states (216 atoms): 5,566 s on 32 vCPUs (AMD EPYC)."]}